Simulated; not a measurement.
{"formula": "BaCu2CoSe4", "space_group": "Ama2", "property": "lattice thermal conductivity", "of": {"temperature_K": 300}, "method": {"name": "the phonons' Boltzmann equation with three-phonon, four-phonon and isotope scattering but none by electrons or spins, and wave-like tunnelling between branches, on forces from r²SCAN", "program": "The DFT code, phono3py 4.13 and FourPhonon 1.3, with our own scripts for the force constants", "known_error": "In our test on six metals, against the lattice's part in published calculations that have the electrons' scattering, three came within 15% and three were about 2 to 4 times too high, and four carbides and nitrides that we checked for their high values were 4 to 9 times too high."}, "notes": ["The crystal is taken as perfectly ordered, and any mixing of its elements on one kind of site, as in a solid solution, would usually lower the conductivity, and greatly if their masses differ widely.", "The conductivity is a mean over directions, for the perfect lattice as it is at 0 K, whether or not that survives to this temperature.", "The force constants were fitted to the forces in 86 randomly displaced supercells, without the long-range forces of Born charges, which need a gap.", "The forces are those of the ferromagnetic state that was calculated, at 0 K. Heat that the spins carry is left out, and so is their scattering of phonons. That scattering would lower the lattice's part, above all where the spins are disordered.", "In r²SCAN the crystal has no gap, or one of under 0.1 eV. Heat that electrons carry, which is most of a good metal's, is left out, and so is their scattering of phonons. In our test, InAs, InSb and black phosphorus, whose calculated gaps are under 0.1 eV, came within 13% of their measured conductivities. Cu, TiC and θ-TaN came within 15% of the lattice's part in published calculations that have that scattering, but W was 4 times as high. Al was about 2 to 3.5 times as high as published even without it. TiN, HfN, TaC and NbC, which were checked for their high values, were 4 to 9 times as high as published lattice parts.", "The strongest bonds set the cubic forces' share, which says little of a loosely held atom.", "The carriers' medians are weighted by the heat that each mode carries, and that of the free path needn't be the product of the other two. These medians follow whichever modes still carry the heat, so more scattering can raise them.", "Branches are counted from the lowest at each wavevector.", "The phonons' mesh has 450 wavevectors, and a listed mode's share of the heat is that of all its equivalent wavevectors together. The modes nearest Γ also stand for the longer waves that the mesh misses, so their shares, and those of the lowest frequencies, depend on the mesh.", "Tunnelling between branches is in the conductivity, and is left out of the shares of the heat and of the medians.", "An element's sites are numbered in the order in which the structure lists them.", "The heat capacity and the diffusivity too are the vibrations' alone.", "The supercells' electrons are smeared by 0.2 eV, which weakens any anomaly that comes from the Fermi surface.", "Wavevectors q are in the reciprocal axes of the conventional cell.", "The remaining notes are on the crystal's structure and ground state.", "Without a U, r²SCAN can turn an insulating sulfide or selenide with moments into a metal, as r²SCAN did GaV₄S₈ in our tests, though most such metals had no gap in HSE06 either.", "r²SCAN can give a metal moments that are too large, or that the real one lacks, and can choose the wrong order."], "values": {"conductivity_W_per_m_K": 1.4, "conductivity_by_axis_W_per_m_K": {"a": 1.4, "b": 1.3, "c": 1.4}, "isotopically_pure_conductivity_W_per_m_K": 1.4, "conductivity_in_100_nm_grains_W_per_m_K": 1.0, "conductivity_by_axis_within_one_100_nm_grain_W_per_m_K": {"a": 1.1, "b": 0.99, "c": 0.93}, "frequency_below_which_heat_is_carried_in_100_nm_grains_cm-1": {"50%": 35, "90%": 89}, "percent_of_heat_by_the_lowest_three_branches_in_100_nm_grains": 67, "lattice_thermal_diffusivity_mm2_per_s": 0.84, "isochoric_heat_capacity_MJ_per_m3_K": 1.62, "heat_carriers": {"median_free_path_nm": 26, "median_speed_km_per_s": 1.5, "median_lifetime_ps": 14, "percent_of_heat_capacity_that_carries_half_the_heat": 0.71}, "frequency_below_which_heat_is_carried_cm-1": {"50%": 29, "90%": 76}, "percent_of_heat_by_frequency_cm-1": {"0 to 10": 10, "10 to 20": 16, "20 to 30": 29, "30 to 40": 15, "40 to 50": 11, "50 to 60": 4, "60 to 70": 3, "70 to 80": 3, "80 to 90": 2, "90 to 100": 2, "over 100": 5}, "percent_of_heat_by_branch": {"1": 29, "2": 23, "3": 24, "4": 4, "5": 3, "6": 2, "7 to 48": 15}, "modes_that_carry_the_most_heat": [{"branch": 3, "at": "q = (0, 0, 1/9)", "equivalent_wavevectors": 2, "frequency_cm-1": 20, "speed_km_per_s": 3.5, "lifetime_ps": 63, "percent_of_heat": 5.1}, {"branch": 1, "at": "q = (0, 0, 1/9)", "equivalent_wavevectors": 2, "frequency_cm-1": 9, "speed_km_per_s": 1.5, "lifetime_ps": 230, "percent_of_heat": 3.5}, {"branch": 1, "at": "q = (1/5, 0, 0)", "equivalent_wavevectors": 2, "frequency_cm-1": 10, "speed_km_per_s": 1.5, "lifetime_ps": 180, "percent_of_heat": 3.1}, {"branch": 3, "at": "q = (0, 1/5, 1/9)", "equivalent_wavevectors": 4, "frequency_cm-1": 28, "speed_km_per_s": 3.3, "lifetime_ps": 18, "percent_of_heat": 2.3}, {"branch": 3, "at": "q = (1/5, 0, 1/9)", "equivalent_wavevectors": 4, "frequency_cm-1": 30, "speed_km_per_s": 3.2, "lifetime_ps": 17, "percent_of_heat": 2.3}, {"branch": 2, "at": "q = (1/5, 0, 1/9)", "equivalent_wavevectors": 4, "frequency_cm-1": 15, "speed_km_per_s": 1.8, "lifetime_ps": 56, "percent_of_heat": 2.2}, {"branch": 3, "at": "q = (1/5, 1/5, 1/9)", "equivalent_wavevectors": 8, "frequency_cm-1": 35, "speed_km_per_s": 2.9, "lifetime_ps": 11, "percent_of_heat": 2.0}, {"branch": 1, "at": "q = (0, 1/5, 1/9)", "equivalent_wavevectors": 4, "frequency_cm-1": 13, "speed_km_per_s": 1.7, "lifetime_ps": 61, "percent_of_heat": 2.0}], "heat_capacity_weighted_anharmonic_linewidth_percent_of_frequency": 2.5, "cubic_forces_at_classical_thermal_displacements_percent_of_harmonic": 26, "four_phonon_percent_of_heat_carrying_phonons_scattering": 8, "tunnelling_percent_of_conductivity": 11}, "structure": {"cell": {"a": 10.532, "b": 11.459, "c": 6.505}, "sites": [["Ba", "4a", 0, 0, 0], ["Cu", "8c", 0.125, 0.2178, 0.4084], ["Co", "4b", 0.25, 0.3627, 0.9083], ["Se", "4b", 0.25, 0.0558, 0.294], ["Se", "4b", 0.25, 0.3773, 0.2643], ["Se", "8c", 0.0818, 0.2563, 0.7667]], "relaxed_in": "r²SCAN", "starting_structure": "a calculated one from the Open Quantum Materials Database"}, "ground_state": {"method": "r²SCAN", "program": "dft", "energy_above_hull_meV_per_atom": 69, "magnetic_order": "ferromagnetic"}, "notes_on_the_results": {"notes": ["The conductivity would be 8% higher without four-phonon scattering, and unchanged in the relaxation-time approximation.", "Our own correction for the longest sound waves, which phono3py's mesh samples poorly, gives 14% of the conductivity.", "The grains' walls are taken to scatter every phonon. The conductivity in grains includes 0.15 W/(m K) of tunnelling, which was calculated again with the walls' scattering added to the modes' widths. The values by axis within one grain include tunnelling.", "Tunnelling isn't calculated again for the mean values without four-phonon scattering and with one isotope of each element, but is held at 0.15 W/(m K).", "By the fitted force constants, the lowest optical mode at Γ is 46 cm⁻¹, with 64% of its kinetic energy on Ba and 29% on Se (21% on Se3); and the lowest mode of the waves that double the cell, at q = (1/2, 0, 0), is 21 cm⁻¹, with 47% of its kinetic energy on Se (25% on Se3 and 11% on Se1), 31% on Ba and 16% on Cu. Under 40 cm⁻¹ the fit can be off by tens of cm⁻¹, and can hide a weak instability. A mode can be low because its atoms are heavy, so these shares needn't show which atom is held most loosely.", "A separate calculation of its harmonic spectrum, by frozen waves, found no imaginary mode at its own wavevectors."]}, "run_times": {"this_property": ["Drawing of randomly displaced supercells: 1 s on 4 vCPUs (AMD EPYC).", "r²SCAN single point, 90 runs (spin-polarised): from 97 s (48 atoms, 18 k-points) to 14 min (80 atoms, 48 k-points) on 16 vCPUs, summing to 6.2 h.", "phono3py and FourPhonon, phonon Boltzmann transport with three-phonon scattering and randomly sampled four-phonon processes, after a fit of force constants to given forces (16 atoms, 450 three-phonon q-points): 5.8 min on 16 vCPUs (Intel Xeon).", "Together these used 101 vCPU-hours."]}}